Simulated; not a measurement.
{"formula": "SbP4O12", "space_group": "P-1", "property": "effective masses", "method": {"name": "r²SCAN without spin–orbit coupling or phonons, as the bare bands' conductivity masses, averaged over each edge's carriers at 300 K", "program": "The DFT code and BoltzTraP2 26.3.1", "known_error": "We have no test on bands as narrow as its holes', whose masses depend strongly on the functional, and whose real carriers often hop as small polarons, while in our tests the electrons' masses of 12 semiconductors were 8% off HSE06's."}, "notes": ["A carrier's mass is the harmonic mean over directions.", "The distance to the next band is the least at one k-point, among the states within 0.1 eV of the edge.", "Values are capped at 50 mₑ. A heavier mass is only rough, and the interpolation's noise can make it far too light.", "Coordinates of k are in the reciprocal axes of the conventional cell.", "The remaining notes are on the crystal's structure and ground state.", "The gap in r²SCAN is typically 20 to 30% too narrow, by our tests."], "caution": "The crystal's structure or ground state is in some doubt; see the notes after the results.", "values": {"electron_mass_mₑ": 2.4, "electron_masses_by_direction_mₑ": {"at 10° from the normal to the bc plane": 1.4, "at 19° from c": 2.8, "at 24° from the normal to the ac plane": 5.7}, "electron_density_of_states_mass_mₑ": 2.4, "effective_density_of_conduction_states_at_300_K_per_cm3": 9.3e+19, "conduction_bottom_at": "zone-boundary point k = (0, 0.5, 0)", "distance_to_the_next_conduction_band_eV": 1.89, "hole_mass_mₑ": 13, "hole_masses_by_direction_mₑ": {"at 4° from [101]": 5.8, "at 9° from [110]": 25, "at 17° from [1−1−1]": "over 50"}, "hole_density_of_states_mass_mₑ": 13, "effective_density_of_valence_states_at_300_K_per_cm3": 1.1e+21, "valence_top_at": "zone-boundary point k = (0, 0.5, −0.5)", "distance_to_the_next_valence_band_eV": 0.27}, "structure": {"cell": {"a": 7.101, "b": 7.734, "c": 9.941, "alpha": 94.49, "beta": 108.07, "gamma": 112.7}, "sites": [["Sb", "1a", 0, 0, 0], ["Sb", "1g", 0, 0.5, 0.5], ["P", "2i", -0.0284, 0.3405, 0.8041], ["P", "2i", 0.28, 0.7133, 0.0077], ["P", "2i", 0.2883, 0.2581, 0.5401], ["P", "2i", 0.4825, 0.3264, 0.3158], ["O", "2i", -0.027, 0.1494, 0.8088], ["O", "2i", 0.0914, 0.6283, 0.3522], ["O", "2i", 0.1222, 0.7916, 0.9309], ["O", "2i", 0.1087, 0.3162, 0.4515], ["O", "2i", 0.2013, 0.6327, 0.1401], ["O", "2i", 0.2368, 0.1054, 0.6159], ["O", "2i", 0.2027, 0.5055, 0.9012], ["O", "2i", 0.2889, 0.6696, 0.6503], ["O", "2i", 0.3296, 0.2346, 0.1657], ["O", "2i", 0.3939, 0.2193, 0.4276], ["O", "2i", 0.4862, 0.4607, 0.6431], ["O", "2i", 0.5173, 0.8151, 0.061]], "relaxed_in": "r²SCAN", "starting_structure": "a calculated one from the Materials Project"}, "ground_state": {"method": "r²SCAN", "program": "dft", "energy_above_hull_meV_per_atom": 48, "magnetic_order": "none"}, "notes_on_the_results": {"notes": ["Holes, whose edge lies at the zone-boundary point k = (0, 0.5, −0.5): 5.78 mₑ at 4° from [101], 24.9 at 9° from [110] and 55 at 17° from [1−1−1], with a harmonic mean of 13.0. Their density-of-states mass, with all bands and valleys, is 12.6 mₑ. At the edge's own wavevector, the next band lies 0.48 eV lower. Among the states within 0.1 eV of the edge, that vertical distance falls to about 0.27 eV.", "The remaining notes are on the crystal's structure and ground state.", "The crystal's relaxation moved far from the starting structure.", "Another structure of this formula, one from the Materials Project in space group C2/c, lies 6 meV per atom below the crystal."]}, "run_times": {"this_property": ["r²SCAN single point with band energies, 6 runs (34 atoms, 24 k-points): from 9 s (bands at 1 k-point) to 47 s (bands at 320 k-points) on 16 vCPUs (AMD EPYC), summing to 3.0 min.", "BoltzTraP2, band interpolation and Boltzmann transport (34 atoms, 4 bands, 492 irreducible k-points): 4 s on 4 vCPUs (Intel Xeon).", "Together these used 48 vCPU-minutes."]}}